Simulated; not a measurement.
{"formula": "Sc2HfN3", "space_group": "P-3m1", "property": "Bader charges", "method": {"name": "r²SCAN, with Bader's analysis of the density", "program": "our DFT code", "known_error": "In our tests on over 100 crystals, our DFT code's and VASP's mean charges of an element differed by 0.01 e in the median, and by about 0.3 e at most, in perchlorates, where our DFT code's match a calculation with all the electrons."}, "notes": ["A Bader charge is not an oxidation state: in a salt it's usually smaller, and in an alloy it also counts how the atoms share the space.", "Our own script averages the atoms' charges, and gives any maximum of the density on a bond between two like atoms of a non-metal or metalloid to those atoms.", "Electrons between the atoms, as in an electride, count as an atom's unless the density has a maximum there.", "The values leave out spin–orbit coupling."], "structure": {"cell": {"a": 3.185, "c": 7.808}, "sites": [["Sc", "2d", "1/3", "2/3", 0.3373], ["Hf", "1a", 0, 0, 0], ["N", "1b", 0, 0, 0.5], ["N", "2d", "1/3", "2/3", 0.8372]], "relaxed_in": "r²SCAN", "starting_structure": "a calculated one from the Open Quantum Materials Database"}, "values": {"mean_charges_e": {"Sc": 1.82, "Hf": 2.18, "N": -1.94}, "mean_basin_volumes_Å3": {"Sc": 8.8, "Hf": 10.8, "N": 13.4}}, "ground_state": {"method": "r²SCAN", "program": "our DFT code", "energy_above_hull_meV_per_atom": 13, "magnetic_order": "none"}, "run_times": {"this_property": ["Our DFT code, r²SCAN single point with Bader charges (6 atoms, 1,701 k-points): 14 s on 4 vCPUs (AMD EPYC)."]}}